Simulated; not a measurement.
{"formula": "CoTiS2", "space_group": "Pnma", "property": "band gap", "method": {"name": "HSE06, without phonons or spin–orbit coupling", "program": "dft", "known_error": "In our tests on 44 magnetic insulators of 3d metals, HSE06 missed the measured gap, mostly an edge of absorption, by 0.7 eV on average, and was usually too wide."}, "notes": ["Whether the gap is direct is judged in the zone of the magnetic cell, which is twice as large as the crystal's primitive cell and folds its bands.", "HSE06 can open a false gap in a magnetic chalcogenide, pnictide or intermetallic compound of V, Cr, Fe, Co or Ni that is really a metal, or make a real gap far too wide: in one of our tests three times the measured one.", "The remaining notes are on the crystal's structure and ground state.", "Without a U, r²SCAN can turn an insulating sulfide or selenide with moments into a metal, as r²SCAN did GaV₄S₈ in our tests, though most such metals had no gap in HSE06 either.", "r²SCAN can give a metal moments that are too large, or that the real one lacks, and can choose the wrong order.", "r²SCAN puts the magnetic metals Cr, Fe and Co too low in energy beside many of their compounds, so this crystal's energy above the hull may be too high."], "caution": "Some of these results are doubtful; see the notes after them.", "values": {"band_gap_eV": 0.82, "gap_type": "indirect, but nearly direct", "least_direct_gap_eV": 0.84}, "structure": {"cell": {"a": 5.669, "b": 3.372, "c": 12.822}, "sites": [["Co", "4c", 0.1251, 0.25, 0.1405], ["Ti", "4c", 0.2092, 0.25, 0.9365], ["S", "4c", 0.174, 0.25, 0.5723], ["S", "4c", 0.2671, 0.25, 0.3051]], "relaxed_in": "r²SCAN", "starting_structure": "a calculated one from the Alexandria database"}, "ground_state": {"method": "r²SCAN", "program": "dft", "energy_above_hull_meV_per_atom": 131, "band_gap_eV": 0.0, "magnetic_order": "antiferromagnetic"}, "notes_on_the_results": {"notes": ["HSE06's state is the lower of two that were found with the d or f orbitals filled differently, by 9 meV per atom.", "The structure was relaxed as a metal's, since r²SCAN leaves it no gap.", "The remaining notes are on the crystal's structure and ground state.", "In its magnetic order, a distortion strains the crystal by up to 0.2% and shifts atoms by up to 0.01 Å, which is averaged out in the structure that is given."]}, "run_times": {"this_property": ["HSE06 single point with band energies, 5 runs (32 atoms, 32 k-points, spin-polarised): from 71 s (bands at 4 k-points) to 3.3 min (bands at 15 k-points) on 32 vCPUs (AMD EPYC), summing to 13 min.", "PBEsol+U single point, 4 runs (32 atoms, 6 k-points, spin-polarised): 17 to 40 s each on 4 vCPUs (AMD EPYC), summing to 1.9 min.", "PBEsol+U search for the lowest filling of the orbitals (32 atoms, 6 k-points, spin-polarised, light settings): 9.2 min on 4 vCPUs (AMD EPYC).", "Together these used 7.5 vCPU-hours."]}}